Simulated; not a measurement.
{"formula": "Rb3SrMg2F9", "space_group": "P-3m1", "property": "band gap", "method": {"name": "HSE06, without phonons or spin–orbit coupling, but for the values that name the coupling", "program": "dft"}, "values": {"band_gap_eV": 8.93, "gap_type": "indirect", "valence_top_at": "A", "conduction_bottom_at": "Γ", "least_direct_gap_eV": 9.0, "least_direct_gap_at": "Γ", "band_gap_with_spin_orbit_eV": 8.92}, "structure": {"cell": {"a": 5.988, "c": 7.463}, "sites": [["Rb", "1a", 0, 0, 0], ["Rb", "2d", "1/3", "2/3", 0.3224], ["Sr", "1b", 0, 0, 0.5], ["Mg", "2d", "1/3", "2/3", 0.8506], ["F", "3e", 0.5, 0, 0], ["F", "6i", 0.1799, 0.8201, 0.6928]], "relaxed_in": "r²SCAN", "starting_structure": "a calculated one from the Alexandria database"}, "ground_state": {"method": "r²SCAN", "program": "dft", "energy_above_hull_meV_per_atom": 28, "band_gap_eV": 7.65, "magnetic_order": "none"}, "notes_on_the_results": {"notes": ["The gap with spin–orbit coupling is HSE06's, less the 0.01 eV that the coupling takes from the gap in r²SCAN on this structure."], "on_the_method": {"known_error": "In our tests on 19 halides to which it gave over 6 eV, HSE06 was 2 eV narrower than the measured gap on average."}}, "run_times": {"this_property": ["HSE06 single point with band energies (15 atoms, 36 k-points, bands at 3 k-points): 28 s on 16 vCPUs (Intel Xeon).", "r²SCAN+SOC single point with band energies (15 atoms, 36 k-points, with a search for the band edges over many further k-points): 19 s on 16 vCPUs (Intel Xeon).", "Together these used 13 vCPU-minutes.", "Of these, the runs added for a study of the band edges with spin–orbit coupling (methods run: r²SCAN+SOC) used 5.1 vCPU-minutes.", "A calculation may also rest on runs that weren't added for it."]}}